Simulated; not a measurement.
{"material": "amorphous Al₀.₅Ta₀.₅O₁.₂₂N₀.₅₂ on 4H-SiC", "family": "amorphous insulators on GaN and silicon carbide", "design": {"channel": "4H-SiC", "host": "Al", "guest": "Ta", "share": 0.5, "nitrogen": 0.3}, "what": "one periodic stack of amorphous Al₀.₅Ta₀.₅O₁.₂₂N₀.₅₂ and 4H-SiC(0001), with two interfaces", "formula": "Al20Ta20C120H24N24O56Si120", "method": "Quenched from the melt with the learned potential PET-MAD, and partly relaxed in r²SCAN with the channel's inner planes held. The barriers use this stack's line-up, HSE06 edges for the channel, and dielectric-dependent PBE0 edges for the vibrating glass. The channel is two mirrored halves, whose backs are capped with hydrogen and face each other across a gap.", "check_against_measurements": {"summary": "Barriers for holes were compared with 18 photoemission values from three groups, mostly of simple oxides on GaN. A change of insulator within one group's values was 0.63 eV off, against 1.03 eV for predicting no change, but among the metal oxides alone it was hardly better than predicting no change. Barriers for electrons failed the same check (1.6 eV off, no better than no change), and oxynitrides, the interface's own dipole and the other properties are unchecked.", "properties": {"barrier for holes": {"bar": "missed, with an error in a change of 0.63 eV, where 0.5 was allowed and predicting no change gives 1.03", "least_change_taken_as_resolved": "0.65 eV"}}, "failed": {"barrier for electrons": "an error in a change of 1.63 eV, against a bar of 0.50 and 1.60 for predicting no change"}}, "known_limit": "Against 12 measured cases on GaN and SiC, ten of this method's conduction edges were within about 0.8 eV, as often high as low. MgO's was about 3 eV too low, and that of an oxide of Al and Ti 1.5 eV too high. So a change in the barrier for electrons between insulators was no better than predicting none.", "caveats": ["By our own rule, a cell is partly crystallised if its cations' strongest Bragg peak is over half a perfect crystal's. Glassy ones have 0.15 to 0.4 of it, and some lie between.", "The hybrid's gaps of these glasses can miss those of real films by about 2 eV either way. Silica's is 9.9 eV against a measured 8.9 (Afanas'ev and Stesmans, 2000), and MgO's barriers on GaN are 2.3 eV for holes and 0.1 for electrons, against a measured 1.2 and 2.8 (Supardan and colleagues, 2019)."], "against_photoemission": "This very pair wasn't compared. In the check's Al₂O₃ on 4H-SiC, the insulator's conduction edge over the channel's valence edge is 0.82 eV below one group's measured value, and the barrier for holes is 0.71 eV above one group's measured value. In the check's Al₂Hf₂O₇ on 4H-SiC, the insulator's conduction edge over the channel's valence edge is 0.24 eV below one group's measured value, and the barrier for holes is 1.01 eV above one group's measured value. Nitrogen moves the valence edge, and this design may miss by another amount.", "quench_ps": 13.8, "partly_crystallised": false, "strongest_bragg_peak_of_the_cations": 0.238, "barriers_ev": {"electrons": -0.023, "holes": 1.364}, "r2scan_gap_at_one_k_point_ev": 2.28, "largest_force_left_ev_angstrom": 0.067, "structure_from_learned_potential": {"lattice_angstrom": [[9.228, 5.328, 0.0], [-9.228, 5.328, 0.0], [0.0, 0.0, 45.096]], "sites_fractional": [["Si", 0.9987, 0.4999, 0.6074], ["Si", 0.1667, 0.8374, 0.6092], ["Si", 0.9938, 0.9967, 0.6076], ["Si", 0.1642, 0.333, 0.6075], ["Si", 0.3329, 0.6666, 0.6065], ["Si", 0.3271, 0.1652, 0.6084], ["Si", 0.4973, 0.4984, 0.6075], ["Si", 0.664, 0.8328, 0.6086], ["Si", 0.4978, 0.9992, 0.6067], ["Si", 0.6632, 0.3327, 0.6086], ["Si", 0.8337, 0.6673, 0.6077], ["Si", 0.828, 0.1644, 0.6071], ["C", 0.167, 0.6694, 0.5942], ["C", 0.3318, 0.0018, 0.5942], ["C", 0.1618, 0.1646, 0.594], ["C", 0.3319, 0.5002, 0.5933], ["C", 0.4987, 0.8323, 0.5933], ["C", 0.4954, 0.3313, 0.5945], ["C", 0.6656, 0.6657, 0.5945], ["C", 0.8299, 0.9983, 0.5937], ["C", 0.6635, 0.1668, 0.5935], ["C", 0.8314, 0.4996, 0.5942], ["C", 0.9997, 0.8333, 0.5938], ["C", 0.997, 0.332, 0.594], ["Si", 0.1669, 0.6676, 0.552], ["Si", 0.3328, 0.0004, 0.5521], ["Si", 0.1657, 0.1661, 0.552], ["Si", 0.3331, 0.5002, 0.5516], ["Si", 0.4999, 0.8329, 0.5516], ["Si", 0.4989, 0.3326, 0.5522], ["Si", 0.6666, 0.6666, 0.5522], ["Si", 0.8327, 0.9995, 0.5519], ["Si", 0.666, 0.1668, 0.5518], ["Si", 0.8329, 0.5, 0.5521], ["Si", 0.0002, 0.8333, 0.552], ["Si", 0.9994, 0.3329, 0.552], ["C", 0.1667, 0.5, 0.538], ["C", 0.3333, 0.8333, 0.538], ["C", 0.1667, 1.0, 0.538], ["C", 0.3333, 0.3333, 0.538], ["C", 0.5, 0.6667, 0.538], ["C", 0.5, 0.1667, 0.538], ["C", 0.6667, 0.5, 0.538], ["C", 0.8333, 0.8333, 0.538], ["C", 0.6667, 1.0, 0.538], ["C", 0.8333, 0.3333, 0.538], ["C", 0.0, 0.6667, 0.538], ["C", 0.0, 0.1667, 0.538], ["Si", 0.1667, 0.5, 0.496], ["Si", 0.3333, 0.8333, 0.496], ["Si", 0.1667, 1.0, 0.496], ["Si", 0.3333, 0.3333, 0.496], ["Si", 0.5, 0.6667, 0.496], ["Si", 0.5, 0.1667, 0.496], ["Si", 0.6667, 0.5, 0.496], ["Si", 0.8333, 0.8333, 0.496], ["Si", 0.6667, 1.0, 0.496], ["Si", 0.8333, 0.3333, 0.496], ["Si", 0.0, 0.6667, 0.496], ["Si", 0.0, 0.1667, 0.496], ["C", 0.1667, 0.6667, 0.482], ["C", 0.3333, 0.0, 0.482], ["C", 0.1667, 0.1667, 0.482], ["C", 0.3333, 0.5, 0.482], ["C", 0.5, 0.8333, 0.482], ["C", 0.5, 0.3333, 0.482], ["C", 0.6667, 0.6667, 0.482], ["C", 0.8333, 0.0, 0.482], ["C", 0.6667, 0.1667, 0.482], ["C", 0.8333, 0.5, 0.482], ["C", 0.0, 0.8333, 0.482], ["C", 0.0, 0.3333, 0.482], ["Si", 0.1667, 0.6667, 0.4402], ["Si", 0.3333, 0.0, 0.4402], ["Si", 0.1667, 0.1667, 0.4402], ["Si", 0.3333, 0.5, 0.4402], ["Si", 0.5, 0.8333, 0.4402], ["Si", 0.5, 0.3333, 0.4402], ["Si", 0.6667, 0.6667, 0.4402], ["Si", 0.8333, 0.0, 0.4402], ["Si", 0.6667, 0.1667, 0.4402], ["Si", 0.8333, 0.5, 0.4402], ["Si", 0.0, 0.8333, 0.4402], ["Si", 0.0, 0.3333, 0.4402], ["C", 1.0, 0.5, 0.4263], ["C", 0.1667, 0.8333, 0.4263], ["C", 0.0, 0.0, 0.4263], ["C", 0.1667, 0.3333, 0.4263], ["C", 0.3333, 0.6667, 0.4263], ["C", 0.3333, 0.1667, 0.4263], ["C", 0.5, 0.5, 0.4263], ["C", 0.6667, 0.8333, 0.4263], ["C", 0.5, 1.0, 0.4263], ["C", 0.6667, 0.3333, 0.4263], ["C", 0.8333, 0.6667, 0.4263], ["C", 0.8333, 0.1667, 0.4263], ["Si", 1.0, 0.5, 0.3844], ["Si", 0.1667, 0.8333, 0.3844], ["Si", 0.0, 0.0, 0.3844], ["Si", 0.1667, 0.3333, 0.3844], ["Si", 0.3333, 0.6667, 0.3844], ["Si", 0.3333, 0.1667, 0.3844], ["Si", 0.5, 0.5, 0.3844], ["Si", 0.6667, 0.8333, 0.3844], ["Si", 0.5, 1.0, 0.3844], ["Si", 0.6667, 0.3333, 0.3844], ["Si", 0.8333, 0.6667, 0.3844], ["Si", 0.8333, 0.1667, 0.3844], ["C", 0.1667, 0.6667, 0.3704], ["C", 0.3333, 0.0, 0.3704], ["C", 0.1667, 0.1667, 0.3704], ["C", 0.3333, 0.5, 0.3704], ["C", 0.5, 0.8333, 0.3704], ["C", 0.5, 0.3333, 0.3704], ["C", 0.6667, 0.6667, 0.3704], ["C", 0.8333, 0.0, 0.3704], ["C", 0.6667, 0.1667, 0.3704], ["C", 0.8333, 0.5, 0.3704], ["C", 0.0, 0.8333, 0.3704], ["C", 0.0, 0.3333, 0.3704], ["H", 0.1667, 0.6667, 0.3466], ["H", 0.3333, 0.0, 0.3466], ["H", 0.1667, 0.1667, 0.3466], ["H", 0.3333, 0.5, 0.3466], ["H", 0.5, 0.8333, 0.3466], ["H", 0.5, 0.3333, 0.3466], ["H", 0.6667, 0.6667, 0.3466], ["H", 0.8333, 0.0, 0.3466], ["H", 0.6667, 0.1667, 0.3466], ["H", 0.8333, 0.5, 0.3466], ["H", 0.0, 0.8333, 0.3466], ["H", 0.0, 0.3333, 0.3466], ["Si", 0.0049, 0.5041, 0.0004], ["Si", 0.1716, 0.8374, 0.0015], ["Si", 0.9969, 0.9946, 0.9974], ["Si", 0.1695, 0.3323, 0.9997], ["Si", 0.3399, 0.6699, 0.0018], ["Si", 0.3438, 0.17, 0.998], ["Si", 0.5032, 0.5014, 0.0006], ["Si", 0.67, 0.8333, 0.0016], ["Si", 0.5086, 0.0003, 0.9991], ["Si", 0.6693, 0.3354, 0.9994], ["Si", 0.8378, 0.6657, 0.002], ["Si", 0.8353, 0.1698, 0.9994], ["C", 0.1717, 0.6696, 0.0142], ["C", 0.3403, 0.0026, 0.013], ["C", 0.169, 0.1632, 0.0114], ["C", 0.3354, 0.4994, 0.0141], ["C", 0.5048, 0.8346, 0.0151], ["C", 0.5038, 0.3363, 0.0138], ["C", 0.6696, 0.6661, 0.0148], ["C", 0.8361, 0.0024, 0.0133], ["C", 0.6692, 0.1688, 0.0141], ["C", 0.8364, 0.4994, 0.0148], ["C", 0.0035, 0.835, 0.0147], ["C", 0.0045, 0.3356, 0.0135], ["Si", 0.1673, 0.667, 0.0561], ["Si", 0.3349, 0.0011, 0.0553], ["Si", 0.1668, 0.1654, 0.0546], ["Si", 0.3334, 0.4995, 0.056], ["Si", 0.501, 0.8341, 0.0563], ["Si", 0.5006, 0.3337, 0.0556], ["Si", 0.6669, 0.6662, 0.0563], ["Si", 0.8341, 0.0009, 0.0554], ["Si", 0.667, 0.167, 0.0555], ["Si", 0.8336, 0.4993, 0.0561], ["Si", 0.0007, 0.8342, 0.056], ["Si", 0.0006, 0.3336, 0.0555], ["C", 0.1667, 0.5, 0.0697], ["C", 0.3333, 0.8333, 0.0697], ["C", 0.1667, 1.0, 0.0697], ["C", 0.3333, 0.3333, 0.0697], ["C", 0.5, 0.6667, 0.0697], ["C", 0.5, 0.1667, 0.0697], ["C", 0.6667, 0.5, 0.0697], ["C", 0.8333, 0.8333, 0.0697], ["C", 0.6667, 1.0, 0.0697], ["C", 0.8333, 0.3333, 0.0697], ["C", 0.0, 0.6667, 0.0697], ["C", 0.0, 0.1667, 0.0697], ["Si", 0.1667, 0.5, 0.1117], ["Si", 0.3333, 0.8333, 0.1117], ["Si", 0.1667, 1.0, 0.1117], ["Si", 0.3333, 0.3333, 0.1117], ["Si", 0.5, 0.6667, 0.1117], ["Si", 0.5, 0.1667, 0.1117], ["Si", 0.6667, 0.5, 0.1117], ["Si", 0.8333, 0.8333, 0.1117], ["Si", 0.6667, 1.0, 0.1117], ["Si", 0.8333, 0.3333, 0.1117], ["Si", 0.0, 0.6667, 0.1117], ["Si", 0.0, 0.1667, 0.1117], ["C", 0.1667, 0.6667, 0.1257], ["C", 0.3333, 0.0, 0.1257], ["C", 0.1667, 0.1667, 0.1257], ["C", 0.3333, 0.5, 0.1257], ["C", 0.5, 0.8333, 0.1257], ["C", 0.5, 0.3333, 0.1257], ["C", 0.6667, 0.6667, 0.1257], ["C", 0.8333, 0.0, 0.1257], ["C", 0.6667, 0.1667, 0.1257], ["C", 0.8333, 0.5, 0.1257], ["C", 0.0, 0.8333, 0.1257], ["C", 0.0, 0.3333, 0.1257], ["Si", 0.1667, 0.6667, 0.1675], ["Si", 0.3333, 0.0, 0.1675], ["Si", 0.1667, 0.1667, 0.1675], ["Si", 0.3333, 0.5, 0.1675], ["Si", 0.5, 0.8333, 0.1675], ["Si", 0.5, 0.3333, 0.1675], ["Si", 0.6667, 0.6667, 0.1675], ["Si", 0.8333, 0.0, 0.1675], ["Si", 0.6667, 0.1667, 0.1675], ["Si", 0.8333, 0.5, 0.1675], ["Si", 0.0, 0.8333, 0.1675], ["Si", 0.0, 0.3333, 0.1675], ["C", 1.0, 0.5, 0.1813], ["C", 0.1667, 0.8333, 0.1813], ["C", 0.0, 0.0, 0.1813], ["C", 0.1667, 0.3333, 0.1813], ["C", 0.3333, 0.6667, 0.1813], ["C", 0.3333, 0.1667, 0.1813], ["C", 0.5, 0.5, 0.1813], ["C", 0.6667, 0.8333, 0.1813], ["C", 0.5, 1.0, 0.1813], ["C", 0.6667, 0.3333, 0.1813], ["C", 0.8333, 0.6667, 0.1813], ["C", 0.8333, 0.1667, 0.1813], ["Si", 1.0, 0.5, 0.2233], ["Si", 0.1667, 0.8333, 0.2233], ["Si", 0.0, 0.0, 0.2233], ["Si", 0.1667, 0.3333, 0.2233], ["Si", 0.3333, 0.6667, 0.2233], ["Si", 0.3333, 0.1667, 0.2233], ["Si", 0.5, 0.5, 0.2233], ["Si", 0.6667, 0.8333, 0.2233], ["Si", 0.5, 1.0, 0.2233], ["Si", 0.6667, 0.3333, 0.2233], ["Si", 0.8333, 0.6667, 0.2233], ["Si", 0.8333, 0.1667, 0.2233], ["C", 0.1667, 0.6667, 0.2373], ["C", 0.3333, 0.0, 0.2373], ["C", 0.1667, 0.1667, 0.2373], ["C", 0.3333, 0.5, 0.2373], ["C", 0.5, 0.8333, 0.2373], ["C", 0.5, 0.3333, 0.2373], ["C", 0.6667, 0.6667, 0.2373], ["C", 0.8333, 0.0, 0.2373], ["C", 0.6667, 0.1667, 0.2373], ["C", 0.8333, 0.5, 0.2373], ["C", 0.0, 0.8333, 0.2373], ["C", 0.0, 0.3333, 0.2373], ["H", 0.1667, 0.6667, 0.261], ["H", 0.3333, 0.0, 0.261], ["H", 0.1667, 0.1667, 0.261], ["H", 0.3333, 0.5, 0.261], ["H", 0.5, 0.8333, 0.261], ["H", 0.5, 0.3333, 0.261], ["H", 0.6667, 0.6667, 0.261], ["H", 0.8333, 0.0, 0.261], ["H", 0.6667, 0.1667, 0.261], ["H", 0.8333, 0.5, 0.261], ["H", 0.0, 0.8333, 0.261], ["H", 0.0, 0.3333, 0.261], ["O", 0.0912, 0.642, 0.8055], ["Al", 0.3249, 0.8265, 0.6641], ["N", 0.6422, 0.6877, 0.6975], ["Al", 0.143, 0.644, 0.7674], ["N", 0.0243, 0.1161, 0.803], ["O", 0.1636, 0.6676, 0.6887], ["O", 0.0142, 0.214, 0.7421], ["N", 0.7601, 0.9024, 0.804], ["O", 0.4791, 0.8706, 0.8019], ["O", 0.3507, 0.2751, 0.9127], ["N", 0.1741, 0.8508, 0.6478], ["N", 0.3295, 0.5349, 0.912], ["O", 0.597, 0.6921, 0.7635], ["O", 0.1654, 0.8325, 0.9648], ["Ta", 0.6701, 0.0262, 0.6732], ["O", 0.9684, 0.9654, 0.9618], ["O", 0.8716, 0.7356, 0.8033], ["Ta", 0.1475, 0.4808, 0.6689], ["N", 0.6578, 0.8282, 0.6467], ["Al", 0.7089, 0.8299, 0.727], ["O", 0.5635, 0.5697, 0.819], ["O", 0.8607, 0.3428, 0.9102], ["O", 0.5363, 0.13, 0.9131], ["O", 0.1728, 0.6856, 0.9088], ["O", 0.7543, 0.1246, 0.7799], ["Ta", 0.673, 0.2696, 0.7771], ["Al", 0.586, 0.0071, 0.9278], ["O", 0.3663, 0.8629, 0.8613], ["N", 0.9906, 0.8366, 0.6924], ["Ta", 0.438, 0.9377, 0.7317], ["O", 0.804, 0.1459, 0.6431], ["O", 0.8241, 0.4997, 0.6917], ["Al", 0.6037, 0.8474, 0.7799], ["O", 0.499, 0.5132, 0.9633], ["O", 0.647, 0.4478, 0.9023], ["N", 0.9935, 0.3419, 0.8033], ["Ta", 0.8037, 0.6143, 0.883], ["O", 0.7456, 0.031, 0.9073], ["N", 0.5178, 0.1467, 0.7503], ["Al", 0.9951, 0.1542, 0.7034], ["O", 0.9023, 0.2623, 0.8551], ["O", 0.4847, 0.4963, 0.6442], ["O", 0.6715, 0.1825, 0.6927], ["O", 0.6576, 0.1965, 0.8198], ["O", 0.3019, 0.1612, 0.6455], ["O", 0.8829, 0.8803, 0.7457], ["Ta", 0.0115, 0.46, 0.8372], ["Al", 0.5159, 0.5119, 0.7786], ["Al", 0.9229, 0.9147, 0.7851], ["O", 0.523, 0.9893, 0.9638], ["N", 0.0146, 0.5117, 0.6453], ["Al", 0.1376, 0.0001, 0.6665], ["O", 0.6114, 0.4042, 0.7821], ["O", 0.1007, 0.9357, 0.7763], ["O", 0.0513, 0.23, 0.902], ["O", 0.4352, 0.4245, 0.7443], ["O", 0.1767, 0.3321, 0.9631], ["O", 0.3618, 0.6771, 0.9656], ["Al", 0.3235, 0.3193, 0.668], ["O", 0.6702, 0.8152, 0.9652], ["Ta", 0.9808, 0.6565, 0.6736], ["N", 0.7668, 0.7602, 0.863], ["Ta", 0.5277, 0.2826, 0.9301], ["Ta", 0.0649, 0.8674, 0.7349], ["N", 0.2023, 0.5256, 0.8533], ["Ta", 0.1287, 0.3062, 0.7791], ["O", 0.8357, 0.1881, 0.9636], ["N", 0.4657, 0.883, 0.6934], ["N", 0.9269, 0.7305, 0.914], ["O", 0.8464, 0.6806, 0.6447], ["O", 0.3117, 0.7843, 0.7546], ["N", 0.2702, 0.0022, 0.7228], ["Ta", 0.3078, 0.6824, 0.882], ["Al", 0.8292, 0.805, 0.944], ["N", 0.9976, 0.5133, 0.9622], ["Ta", 0.3844, 0.2063, 0.7361], ["Al", 0.879, 0.209, 0.8934], ["Ta", 0.359, 0.4737, 0.8342], ["O", 0.984, 0.9804, 0.6445], ["N", 0.9213, 0.5789, 0.8533], ["Al", 0.5044, 0.5062, 0.7103], ["O", 0.6756, 0.733, 0.9171], ["N", 0.4778, 0.323, 0.6972], ["Al", 0.8141, 0.8327, 0.6707], ["O", 0.8461, 0.673, 0.9659], ["O", 0.608, 0.9163, 0.7438], ["Ta", 0.2135, 0.0969, 0.8138], ["N", 0.3145, 0.469, 0.7941], ["O", 0.379, 0.0684, 0.8161], ["N", 0.676, 0.9902, 0.8496], ["N", 0.1783, 0.3502, 0.6452], ["Ta", 0.2202, 0.333, 0.9225], ["O", 0.124, 0.4805, 0.7541], ["O", 0.4891, 0.9801, 0.6431], ["Ta", 0.6577, 0.8496, 0.8784], ["Al", 0.6543, 0.3358, 0.6822], ["Ta", 0.0473, 0.684, 0.9389], ["Al", 0.5096, 0.6586, 0.6654], ["Ta", 0.4895, 0.6572, 0.9391], ["O", 0.0085, 0.3358, 0.6968], ["Al", 0.011, 0.7353, 0.824], ["O", 0.1575, 0.1599, 0.6909], ["O", 0.3519, 0.5012, 0.6889], ["O", 0.3389, 0.6711, 0.6454], ["Ta", 0.8356, 0.119, 0.8161], ["O", 0.0348, 0.6873, 0.7438], ["O", 0.6569, 0.3336, 0.6439], ["Al", 0.8421, 0.3426, 0.9476], ["O", 0.1071, 0.921, 0.8352], ["O", 0.4908, 0.8231, 0.9113], ["N", 0.2904, 0.274, 0.8382], ["O", 0.4797, 0.68, 0.8633], ["Al", 0.9686, 0.359, 0.7345], ["N", 0.6733, 0.3384, 0.9613], ["O", 0.267, 0.2046, 0.772], ["N", 0.8125, 0.9917, 0.6957], ["Al", 0.7288, 0.7347, 0.8228], ["O", 0.8247, 0.3668, 0.7503], ["O", 0.3781, 0.1872, 0.9626], ["Ta", 0.4984, 0.9958, 0.8314]]}, "structure_after_r2scan": {"lattice_angstrom": [[9.228, 5.328, 0.0], [-9.228, 5.328, 0.0], [0.0, 0.0, 45.096]], "sites_fractional": [["Si", 0.9974, 0.499, 0.6075], ["Si", 0.1656, 0.8365, 0.609], ["Si", 0.9928, 0.996, 0.6073], ["Si", 0.1631, 0.3324, 0.6073], ["Si", 0.3319, 0.6658, 0.6064], ["Si", 0.3271, 0.1653, 0.6083], ["Si", 0.4965, 0.4973, 0.6074], ["Si", 0.6627, 0.8316, 0.6086], ["Si", 0.4971, 0.9985, 0.6066], ["Si", 0.6617, 0.3317, 0.6089], ["Si", 0.8328, 0.6671, 0.608], ["Si", 0.8263, 0.1628, 0.607], ["C", 0.1657, 0.6682, 0.5942], ["C", 0.3312, 0.0014, 0.5942], ["C", 0.1612, 0.164, 0.594], ["C", 0.3313, 0.4996, 0.5933], ["C", 0.4976, 0.8317, 0.5933], ["C", 0.4949, 0.3307, 0.5944], ["C", 0.6648, 0.6649, 0.5946], ["C", 0.829, 0.9975, 0.5937], ["C", 0.6626, 0.1665, 0.5936], ["C", 0.8301, 0.499, 0.5946], ["C", 0.9984, 0.8325, 0.5937], ["C", 0.9954, 0.3309, 0.5941], ["Si", 0.1667, 0.6675, 0.5521], ["Si", 0.3328, 0.0004, 0.5521], ["Si", 0.1655, 0.166, 0.552], ["Si", 0.3331, 0.5001, 0.5516], ["Si", 0.4998, 0.8328, 0.5517], ["Si", 0.4989, 0.3325, 0.5522], ["Si", 0.6665, 0.6664, 0.5523], ["Si", 0.8325, 0.9992, 0.5519], ["Si", 0.6658, 0.1668, 0.5519], ["Si", 0.8326, 0.4998, 0.5523], ["Si", 0.0, 0.833, 0.552], ["Si", 0.999, 0.3327, 0.552], ["C", 0.1667, 0.5, 0.538], ["C", 0.3333, 0.8333, 0.538], ["C", 0.1667, 1.0, 0.538], ["C", 0.3333, 0.3333, 0.538], ["C", 0.5, 0.6667, 0.538], ["C", 0.5, 0.1667, 0.538], ["C", 0.6667, 0.5, 0.538], ["C", 0.8333, 0.8333, 0.538], ["C", 0.6667, 1.0, 0.538], ["C", 0.8333, 0.3333, 0.538], ["C", 0.0, 0.6667, 0.538], ["C", 0.0, 0.1667, 0.538], ["Si", 0.1667, 0.5, 0.496], ["Si", 0.3333, 0.8333, 0.496], ["Si", 0.1667, 1.0, 0.496], ["Si", 0.3333, 0.3333, 0.496], ["Si", 0.5, 0.6667, 0.496], ["Si", 0.5, 0.1667, 0.496], ["Si", 0.6667, 0.5, 0.496], ["Si", 0.8333, 0.8333, 0.496], ["Si", 0.6667, 1.0, 0.496], ["Si", 0.8333, 0.3333, 0.496], ["Si", 0.0, 0.6667, 0.496], ["Si", 0.0, 0.1667, 0.496], ["C", 0.1667, 0.6667, 0.482], ["C", 0.3333, 0.0, 0.482], ["C", 0.1667, 0.1667, 0.482], ["C", 0.3333, 0.5, 0.482], ["C", 0.5, 0.8333, 0.482], ["C", 0.5, 0.3333, 0.482], ["C", 0.6667, 0.6667, 0.482], ["C", 0.8333, 0.0, 0.482], ["C", 0.6667, 0.1667, 0.482], ["C", 0.8333, 0.5, 0.482], ["C", 0.0, 0.8333, 0.482], ["C", 0.0, 0.3333, 0.482], ["Si", 0.1667, 0.6667, 0.4402], ["Si", 0.3333, 0.0, 0.4402], ["Si", 0.1667, 0.1667, 0.4402], ["Si", 0.3333, 0.5, 0.4402], ["Si", 0.5, 0.8333, 0.4402], ["Si", 0.5, 0.3333, 0.4402], ["Si", 0.6667, 0.6667, 0.4402], ["Si", 0.8333, 0.0, 0.4402], ["Si", 0.6667, 0.1667, 0.4402], ["Si", 0.8333, 0.5, 0.4402], ["Si", 0.0, 0.8333, 0.4402], ["Si", 0.0, 0.3333, 0.4402], ["C", 1.0, 0.5, 0.4263], ["C", 0.1667, 0.8333, 0.4263], ["C", 0.0, 0.0, 0.4263], ["C", 0.1667, 0.3333, 0.4263], ["C", 0.3333, 0.6667, 0.4263], ["C", 0.3333, 0.1667, 0.4263], ["C", 0.5, 0.5, 0.4263], ["C", 0.6667, 0.8333, 0.4263], ["C", 0.5, 1.0, 0.4263], ["C", 0.6667, 0.3333, 0.4263], ["C", 0.8333, 0.6667, 0.4263], ["C", 0.8333, 0.1667, 0.4263], ["Si", 1.0, 0.5, 0.3844], ["Si", 0.1667, 0.8333, 0.3844], ["Si", 0.0, 0.0, 0.3844], ["Si", 0.1667, 0.3333, 0.3844], ["Si", 0.3333, 0.6667, 0.3844], ["Si", 0.3333, 0.1667, 0.3844], ["Si", 0.5, 0.5, 0.3844], ["Si", 0.6667, 0.8333, 0.3844], ["Si", 0.5, 1.0, 0.3844], ["Si", 0.6667, 0.3333, 0.3844], ["Si", 0.8333, 0.6667, 0.3844], ["Si", 0.8333, 0.1667, 0.3844], ["C", 0.1667, 0.6667, 0.3704], ["C", 0.3333, 0.0, 0.3704], ["C", 0.1667, 0.1667, 0.3704], ["C", 0.3333, 0.5, 0.3704], ["C", 0.5, 0.8333, 0.3704], ["C", 0.5, 0.3333, 0.3704], ["C", 0.6667, 0.6667, 0.3704], ["C", 0.8333, 0.0, 0.3704], ["C", 0.6667, 0.1667, 0.3704], ["C", 0.8333, 0.5, 0.3704], ["C", 0.0, 0.8333, 0.3704], ["C", 0.0, 0.3333, 0.3704], ["H", 0.1667, 0.6667, 0.3466], ["H", 0.3333, 0.0, 0.3466], ["H", 0.1667, 0.1667, 0.3466], ["H", 0.3333, 0.5, 0.3466], ["H", 0.5, 0.8333, 0.3466], ["H", 0.5, 0.3333, 0.3466], ["H", 0.6667, 0.6667, 0.3466], ["H", 0.8333, 0.0, 0.3466], ["H", 0.6667, 0.1667, 0.3466], ["H", 0.8333, 0.5, 0.3466], ["H", 0.0, 0.8333, 0.3466], ["H", 0.0, 0.3333, 0.3466], ["Si", 0.0034, 0.5034, 0.0003], ["Si", 0.1706, 0.8371, 0.0015], ["Si", 0.996, 0.9944, 0.9972], ["Si", 0.1687, 0.332, 0.9996], ["Si", 0.339, 0.6697, 0.0018], ["Si", 0.3422, 0.1692, 0.9979], ["Si", 0.502, 0.5008, 0.0007], ["Si", 0.6692, 0.8333, 0.0014], ["Si", 0.5075, 0.9995, 0.9989], ["Si", 0.6676, 0.3344, 0.9994], ["Si", 0.8372, 0.6658, 0.0019], ["Si", 0.8346, 0.1695, 0.9993], ["C", 0.1708, 0.6692, 0.0139], ["C", 0.3396, 0.0021, 0.0128], ["C", 0.1682, 0.1631, 0.0112], ["C", 0.3344, 0.4992, 0.0139], ["C", 0.5041, 0.8344, 0.0149], ["C", 0.5024, 0.3357, 0.0137], ["C", 0.6691, 0.666, 0.0144], ["C", 0.8354, 0.0023, 0.0131], ["C", 0.6683, 0.168, 0.0139], ["C", 0.8351, 0.499, 0.0145], ["C", 0.0029, 0.8349, 0.0145], ["C", 0.004, 0.3351, 0.0133], ["Si", 0.1671, 0.6668, 0.056], ["Si", 0.3348, 0.0008, 0.0553], ["Si", 0.1665, 0.1651, 0.0546], ["Si", 0.3333, 0.4994, 0.0559], ["Si", 0.501, 0.8341, 0.0562], ["Si", 0.5004, 0.3336, 0.0556], ["Si", 0.6668, 0.6661, 0.0562], ["Si", 0.8338, 0.0008, 0.0554], ["Si", 0.6667, 0.1667, 0.0555], ["Si", 0.8332, 0.4992, 0.056], ["Si", 0.0006, 0.8342, 0.0559], ["Si", 0.0005, 0.3336, 0.0555], ["C", 0.1667, 0.5, 0.0697], ["C", 0.3333, 0.8333, 0.0697], ["C", 0.1667, 1.0, 0.0697], ["C", 0.3333, 0.3333, 0.0697], ["C", 0.5, 0.6667, 0.0697], ["C", 0.5, 0.1667, 0.0697], ["C", 0.6667, 0.5, 0.0697], ["C", 0.8333, 0.8333, 0.0697], ["C", 0.6667, 1.0, 0.0697], ["C", 0.8333, 0.3333, 0.0697], ["C", 0.0, 0.6667, 0.0697], ["C", 0.0, 0.1667, 0.0697], ["Si", 0.1667, 0.5, 0.1117], ["Si", 0.3333, 0.8333, 0.1117], ["Si", 0.1667, 1.0, 0.1117], ["Si", 0.3333, 0.3333, 0.1117], ["Si", 0.5, 0.6667, 0.1117], ["Si", 0.5, 0.1667, 0.1117], ["Si", 0.6667, 0.5, 0.1117], ["Si", 0.8333, 0.8333, 0.1117], ["Si", 0.6667, 1.0, 0.1117], ["Si", 0.8333, 0.3333, 0.1117], ["Si", 0.0, 0.6667, 0.1117], ["Si", 0.0, 0.1667, 0.1117], ["C", 0.1667, 0.6667, 0.1257], ["C", 0.3333, 0.0, 0.1257], ["C", 0.1667, 0.1667, 0.1257], ["C", 0.3333, 0.5, 0.1257], ["C", 0.5, 0.8333, 0.1257], ["C", 0.5, 0.3333, 0.1257], ["C", 0.6667, 0.6667, 0.1257], ["C", 0.8333, 0.0, 0.1257], ["C", 0.6667, 0.1667, 0.1257], ["C", 0.8333, 0.5, 0.1257], ["C", 0.0, 0.8333, 0.1257], ["C", 0.0, 0.3333, 0.1257], ["Si", 0.1667, 0.6667, 0.1675], ["Si", 0.3333, 0.0, 0.1675], ["Si", 0.1667, 0.1667, 0.1675], ["Si", 0.3333, 0.5, 0.1675], ["Si", 0.5, 0.8333, 0.1675], ["Si", 0.5, 0.3333, 0.1675], ["Si", 0.6667, 0.6667, 0.1675], ["Si", 0.8333, 0.0, 0.1675], ["Si", 0.6667, 0.1667, 0.1675], ["Si", 0.8333, 0.5, 0.1675], ["Si", 0.0, 0.8333, 0.1675], ["Si", 0.0, 0.3333, 0.1675], ["C", 1.0, 0.5, 0.1813], ["C", 0.1667, 0.8333, 0.1813], ["C", 0.0, 0.0, 0.1813], ["C", 0.1667, 0.3333, 0.1813], ["C", 0.3333, 0.6667, 0.1813], ["C", 0.3333, 0.1667, 0.1813], ["C", 0.5, 0.5, 0.1813], ["C", 0.6667, 0.8333, 0.1813], ["C", 0.5, 1.0, 0.1813], ["C", 0.6667, 0.3333, 0.1813], ["C", 0.8333, 0.6667, 0.1813], ["C", 0.8333, 0.1667, 0.1813], ["Si", 1.0, 0.5, 0.2233], ["Si", 0.1667, 0.8333, 0.2233], ["Si", 0.0, 0.0, 0.2233], ["Si", 0.1667, 0.3333, 0.2233], ["Si", 0.3333, 0.6667, 0.2233], ["Si", 0.3333, 0.1667, 0.2233], ["Si", 0.5, 0.5, 0.2233], ["Si", 0.6667, 0.8333, 0.2233], ["Si", 0.5, 1.0, 0.2233], ["Si", 0.6667, 0.3333, 0.2233], ["Si", 0.8333, 0.6667, 0.2233], ["Si", 0.8333, 0.1667, 0.2233], ["C", 0.1667, 0.6667, 0.2373], ["C", 0.3333, 0.0, 0.2373], ["C", 0.1667, 0.1667, 0.2373], ["C", 0.3333, 0.5, 0.2373], ["C", 0.5, 0.8333, 0.2373], ["C", 0.5, 0.3333, 0.2373], ["C", 0.6667, 0.6667, 0.2373], ["C", 0.8333, 0.0, 0.2373], ["C", 0.6667, 0.1667, 0.2373], ["C", 0.8333, 0.5, 0.2373], ["C", 0.0, 0.8333, 0.2373], ["C", 0.0, 0.3333, 0.2373], ["H", 0.1667, 0.6667, 0.261], ["H", 0.3333, 0.0, 0.261], ["H", 0.1667, 0.1667, 0.261], ["H", 0.3333, 0.5, 0.261], ["H", 0.5, 0.8333, 0.261], ["H", 0.5, 0.3333, 0.261], ["H", 0.6667, 0.6667, 0.261], ["H", 0.8333, 0.0, 0.261], ["H", 0.6667, 0.1667, 0.261], ["H", 0.8333, 0.5, 0.261], ["H", 0.0, 0.8333, 0.261], ["H", 0.0, 0.3333, 0.261], ["O", 0.0839, 0.6345, 0.8054], ["Al", 0.3258, 0.8258, 0.6638], ["N", 0.6398, 0.6852, 0.6978], ["Al", 0.1389, 0.6392, 0.7675], ["N", 0.0184, 0.1081, 0.8029], ["O", 0.1653, 0.6678, 0.6889], ["O", 0.0139, 0.2096, 0.7427], ["N", 0.7544, 0.8942, 0.8036], ["O", 0.4746, 0.8668, 0.8017], ["O", 0.3465, 0.2711, 0.9123], ["N", 0.1735, 0.8494, 0.6478], ["N", 0.3298, 0.5332, 0.9117], ["O", 0.592, 0.6827, 0.7638], ["O", 0.1647, 0.8337, 0.9645], ["Ta", 0.6696, 0.0243, 0.6733], ["O", 0.9668, 0.9649, 0.9615], ["O", 0.8661, 0.7268, 0.8029], ["Ta", 0.1454, 0.4783, 0.669], ["N", 0.6569, 0.8257, 0.6468], ["Al", 0.7113, 0.8313, 0.7264], ["O", 0.5581, 0.5541, 0.8187], ["O", 0.8569, 0.3411, 0.9099], ["O", 0.5331, 0.1267, 0.9124], ["O", 0.1676, 0.6835, 0.9091], ["O", 0.7519, 0.1202, 0.7803], ["Ta", 0.6719, 0.2611, 0.7772], ["Al", 0.5827, 0.0041, 0.9275], ["O", 0.3628, 0.8569, 0.8611], ["N", 0.9946, 0.8392, 0.6924], ["Ta", 0.4331, 0.9305, 0.732], ["O", 0.8025, 0.1431, 0.6429], ["O", 0.8254, 0.499, 0.6915], ["Al", 0.5969, 0.8382, 0.7798], ["O", 0.498, 0.5113, 0.963], ["O", 0.6421, 0.4447, 0.9022], ["N", 0.9915, 0.3358, 0.8037], ["Ta", 0.7983, 0.6109, 0.8831], ["O", 0.7415, 0.0288, 0.9065], ["N", 0.5266, 0.1334, 0.7505], ["Al", 0.9964, 0.1514, 0.704], ["O", 0.8959, 0.2556, 0.8551], ["O", 0.4829, 0.4934, 0.6441], ["O", 0.6758, 0.1825, 0.6925], ["O", 0.6503, 0.1949, 0.8195], ["O", 0.3031, 0.1629, 0.6455], ["O", 0.8831, 0.8794, 0.7455], ["Ta", 0.0062, 0.4536, 0.8376], ["Al", 0.4974, 0.5034, 0.7782], ["Al", 0.9185, 0.9084, 0.7853], ["O", 0.5224, 0.9883, 0.9635], ["N", 0.0149, 0.5111, 0.6454], ["Al", 0.1375, 0.0007, 0.666], ["O", 0.5731, 0.3739, 0.7753], ["O", 0.0973, 0.9315, 0.7772], ["O", 0.0493, 0.2289, 0.9014], ["O", 0.4063, 0.4191, 0.7439], ["O", 0.1751, 0.3316, 0.9629], ["O", 0.3609, 0.6769, 0.9655], ["Al", 0.3191, 0.3189, 0.6682], ["O", 0.6682, 0.8142, 0.9648], ["Ta", 0.9834, 0.6581, 0.6745], ["N", 0.7603, 0.7539, 0.8622], ["Ta", 0.5239, 0.278, 0.9301], ["Ta", 0.0687, 0.8702, 0.7355], ["N", 0.1963, 0.5211, 0.8541], ["Ta", 0.1299, 0.3039, 0.78], ["O", 0.8355, 0.1886, 0.9634], ["N", 0.4652, 0.8819, 0.6932], ["N", 0.9256, 0.7304, 0.9129], ["O", 0.8463, 0.6817, 0.6451], ["O", 0.3084, 0.7743, 0.7545], ["N", 0.2773, 0.0081, 0.7262], ["Ta", 0.3022, 0.678, 0.8829], ["Al", 0.8282, 0.8051, 0.9437], ["N", 0.9935, 0.5118, 0.9619], ["Ta", 0.4024, 0.2182, 0.7402], ["Al", 0.8767, 0.2072, 0.8936], ["Ta", 0.3545, 0.4705, 0.835], ["O", 0.9837, 0.9797, 0.6442], ["N", 0.9153, 0.5738, 0.8533], ["Al", 0.4996, 0.5054, 0.7115], ["O", 0.6753, 0.7315, 0.9167], ["N", 0.4856, 0.3247, 0.7001], ["Al", 0.8152, 0.8311, 0.6701], ["O", 0.8477, 0.6737, 0.9654], ["O", 0.6059, 0.9093, 0.7437], ["Ta", 0.2058, 0.0896, 0.8149], ["N", 0.3108, 0.4732, 0.7949], ["O", 0.3699, 0.06, 0.8155], ["N", 0.6703, 0.9842, 0.8486], ["N", 0.1759, 0.3498, 0.6451], ["Ta", 0.2172, 0.3297, 0.9225], ["O", 0.122, 0.4757, 0.7546], ["O", 0.4891, 0.979, 0.6429], ["Ta", 0.653, 0.8444, 0.8778], ["Al", 0.6558, 0.3351, 0.6827], ["Ta", 0.0419, 0.684, 0.9397], ["Al", 0.51, 0.6555, 0.6654], ["Ta", 0.4882, 0.6562, 0.9394], ["O", 0.0088, 0.3325, 0.6974], ["Al", 0.0047, 0.7282, 0.8243], ["O", 0.1568, 0.1588, 0.69], ["O", 0.3517, 0.4982, 0.6885], ["O", 0.3373, 0.6694, 0.6452], ["Ta", 0.8338, 0.1124, 0.8161], ["O", 0.035, 0.6876, 0.7435], ["O", 0.6525, 0.3307, 0.6443], ["Al", 0.8389, 0.3408, 0.9474], ["O", 0.0982, 0.9133, 0.8359], ["O", 0.489, 0.82, 0.911], ["N", 0.2813, 0.2706, 0.8384], ["O", 0.4759, 0.6769, 0.8626], ["Al", 0.9682, 0.3532, 0.7351], ["N", 0.6698, 0.3358, 0.961], ["O", 0.2651, 0.202, 0.774], ["N", 0.8137, 0.9898, 0.6956], ["Al", 0.7213, 0.7238, 0.8219], ["O", 0.8255, 0.3634, 0.7509], ["O", 0.3748, 0.1852, 0.9623], ["Ta", 0.4929, 0.9905, 0.8314]]}, "definitions": "The barrier for holes is the channel's valence edge less the insulator's, and that for electrons is the insulator's conduction edge less the channel's. By our own rule, the glass's valence edge passes over one filled level for every 20 anions, which in oxides usually puts it 0.2 to 0.7 eV under the highest, and with nitrogen can put it further. Its conduction edge passes over up to as many empty levels that are spread over fewer than ten atoms.", "run_times": ["r²SCAN and HSE06 on the channel's crystal (8 atoms): 8 s on 16 vCPUs (Intel Xeon).", "melt, quench and vibrations of the glass with PET-MAD, 6 runs (115 atoms): 1,092 to 2,468 s each on 4 vCPUs (AMD EPYC, Intel Xeon).", "r²SCAN relaxation of the glass in the DFT code, 6 runs (115 atoms): 115 to 683 s each on 16 vCPUs (AMD EPYC).", "levels of the glass in the DFT code, once with HSE06 and twice with dielectric-dependent PBE0, 6 runs (115 atoms): 207 to 1,092 s each on 16 vCPUs (AMD EPYC).", "melt and quench of the insulator on the channel with PET-MAD, 10 runs (288 atoms): 711 to 1,909 s each on 16 vCPUs (AMD EPYC, Intel Xeon).", "r²SCAN relaxation of the stack in the DFT code, 10 runs (384 atoms): 188 to 749 s each on 16 vCPUs (AMD EPYC, Intel Xeon)."]}